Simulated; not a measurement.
{"formula": "BaCr2O4", "space_group": "Pmmn", "property": "dielectric response", "method": {"name": "r²SCAN+U (U = 1 eV on Cr) finite displacements for the vibrations and the Born charges, by forces and Berry phases, and HSE06 perturbation theory for the electronic permittivity, at 0 K, in its magnetic order and averaged over that order's domains", "program": "dft", "known_error": "In our tests of this method on magnetic insulators in which HSE06 gave a value, most of them with a U, the electronic permittivity was typically 5% from the measured one (12 crystals, whose mean errors reached 10%), and the static one typically 7% (15, many measured at room temperature, whose mean errors reached 21%)."}, "notes": ["Perturbation theory here doesn't take r²SCAN with spin, so the electronic permittivity is HSE06's, on the same structure.", "The indices and the reflectance, at normal incidence, hold well below the gap and above the vibrations, and the polarisability is by Clausius and Mossotti's relation. A single permittivity is a mean over directions, and the single index and the reflectance follow from the mean electronic permittivity. The principal indices are listed lowest first, and the birefringence is their spread.", "Tensors have x along a and y in the plane of a and b, and a Born tensor is that of the atom at its site's listed position, with a row for each direction of the field. An element's sites are numbered in the structure's order.", "The listed frequencies are harmonic, at Γ and transverse, with each degenerate set given once. Stability away from Γ wasn't calculated.", "The remaining notes are on the crystal's structure and ground state.", "In our tests on oxides, the gap in r²SCAN with a U missed measured ones by 0.5 eV on average, and was about as often too wide as too narrow.", "r²SCAN+U can choose the wrong magnetic order, or give one to a crystal that really has none."], "caution": "The crystal's structure or ground state is in some doubt; see the notes after the results.", "values": {"static_permittivity": 11.2, "electronic_permittivity": 4.06, "ionic_permittivity": 7.16, "refractive_index": 2.01, "principal_refractive_indices": [1.944, 2.042, 2.056], "birefringence": 0.111, "reflectance_below_the_gap": 0.113, "electronic_polarisability_Å3_per_formula_unit": 11.4, "static_permittivity_tensor": [[12.5, 0, 0], [0, 10.2, 0], [0, 0, 11.0]], "electronic_permittivity_tensor": [[4.17, 0, 0], [0, 3.78, 0], [0, 0, 4.23]], "born_charges_e": [{"site": "Ba1", "mean": 2.97, "tensor": [[2.05, 0, 0], [0, 4.58, 0], [0, 0, 2.26]]}, {"site": "Ba2", "mean": 2.96, "tensor": [[2.06, 0, 0], [0, 4.58, 0], [0, 0, 2.23]]}, {"site": "Cr1", "mean": 2.87, "tensor": [[3.61, 0.01, 0.09], [0.01, 1.45, 0.06], [0.21, -0.01, 3.53]]}, {"site": "Cr2", "mean": 2.88, "tensor": [[3.49, 0, 0], [0, 1.55, -0.01], [0, 0.05, 3.62]]}, {"site": "O1", "mean": -2.16, "tensor": [[-2.19, 0, 0], [0, -1.83, -0.38], [0, -0.35, -2.48]]}, {"site": "O2", "mean": -2.2, "tensor": [[-2.26, 0, 0], [0, -1.87, -0.34], [0, -0.34, -2.47]]}, {"site": "O3", "mean": -2.17, "tensor": [[-2.35, -0.05, 0.16], [0.01, -1.95, 0], [0.15, 0, -2.22]]}], "infrared_active_frequencies_cm-1": [64, 72, 93, 103, 105, 120, 179, 193, 237, 251, 252, 256, 288, 337, 340, 375, 376, 397, 424, 429, 435, 438, 450, 455, 459, 466, 469, 480, 513, 513, 517, 541, 549, 573, 586, 653], "permittivity_that_each_adds": [0.0, 1.25, 0.5, 0.18, 0.0, 0.03, 0.0, 1.61, 0.0, 0.0, 0.02, 0.01, 0.0, 0.0, 0.0, 0.0, 0.03, 0.08, 0.11, 0.0, 1.07, 0.0, 0.01, 0.04, 1.27, 0.0, 0.2, 0.04, 0.06, 0.0, 0.05, 0.23, 0.23, 0.0, 0.12, 0.0], "other_optical_frequencies_cm-1": [37, 55, 68, 108, 112, 114, 182, 229, 245, 250, 254, 289, 289, 291, 325, 325, 390, 391, 395, 402, 402, 418, 420, 426, 431, 432, 440, 444, 446, 455, 455, 455, 456, 457, 463, 467, 486, 499, 513, 565, 566, 578, 587, 594, 595], "highest_polar_longitudinal_frequency_cm-1": 678}, "structure": {"origin_choice": 2, "cell": {"a": 5.926, "b": 12.321, "c": 5.171}, "sites": [["Ba", "2a", 0.25, 0.25, 0.1323], ["Ba", "2b", 0.25, 0.75, 0.4437], ["Cr", "4c", 0, 0, 0], ["Cr", "4e", 0.25, 0.0052, 0.5022], ["O", "4e", 0.25, 0.086, 0.8311], ["O", "4e", 0.25, 0.5803, 0.1685], ["O", "8g", -0.0029, 0.0871, 0.3335]], "relaxed_in": "r²SCAN+U (U = 1 eV on Cr)", "starting_structure": "a measured one from the Crystallography Open Database"}, "ground_state": {"method": "r²SCAN+U", "program": "dft", "energy_above_hull_meV_per_atom": 0, "magnetic_order": "antiferromagnetic"}, "notes_on_the_results": {"notes": ["Of the 7.16 that the ions add to the mean permittivity, 1.61 comes from the vibration at 193 cm⁻¹ (kinetic energy 53% Ba, 24% O and 23% Cr), 1.27 from that at 459 cm⁻¹ (68% O and 32% Cr) and 1.25 from that at 72 cm⁻¹ (55% Ba, 29% Cr and 16% O). The polar vibrations' mean frequency, weighted by what each adds and taken over inverse squares, is 138 cm⁻¹.", "The lowest optical vibration's kinetic energy is 63% Cr and 37% O, and the highest one's 72% O and 28% Cr.", "The structure's symmetry forbids piezoelectricity.", "For comparison, the crystal was relaxed again and calculated wholly in PBEsol, with a U of 2.8 eV on Cr. Its volume there is 1.5% smaller. That gives a mean electronic permittivity of 4.81 and a static one of 11.8, with the lowest vibration at 39 cm⁻¹. That relaxation, and any run in PBEsol with phonons or Berry phases, count in this record's times, but not in its values.", "The remaining notes are on the crystal's structure and ground state.", "In its magnetic order, a distortion shifts atoms by up to 0.05 Å, which is averaged out in the structure that is given."]}, "run_times": {"this_property": ["r²SCAN+U finite-difference Γ-point phonons with their ground state (28 atoms, 48 k-points, spin-polarised): 68 min on 16 vCPUs (AMD EPYC).", "r²SCAN+U single point with Berry-phase polarisation, 43 runs (28 atoms, 90 k-points, spin-polarised): 3.4 to 8.9 min each on 16 vCPUs, summing to 3.1 h.", "HSE06 single point (28 atoms, 12 k-points, spin-polarised): 64 s on 16 vCPUs (AMD EPYC).", "HSE06 DFPT permittivity and Born charges with their ground state (28 atoms, 12 k-points, spin-polarised): 15 min on 32 vCPUs (AMD EPYC).", "PBEsol+U single point (28 atoms, 24 k-points, spin-polarised): 34 s on 4 vCPUs (AMD EPYC).", "PBEsol+U single point (28 atoms, 120 k-points, spin-polarised): 38 s on 16 vCPUs (AMD EPYC).", "PBEsol+U relaxation (28 atoms, 24 k-points, spin-polarised, 6 steps): 24 s on 16 vCPUs (AMD EPYC).", "PBEsol+U single point with band energies, 2 runs (28 atoms, 120 k-points, spin-polarised): 48 s (bands at 25 k-points) and 89 s (bands at 77 k-points) on 16 vCPUs (AMD EPYC).", "PBEsol+U DFPT Γ-point phonons, permittivity and Born charges with their ground state (28 atoms, 48 k-points, 192-point k-mesh for the field's response in a reduced basis, spin-polarised): 2.8 h on 16 vCPUs (AMD EPYC).", "Together these used 123 vCPU-hours."]}}